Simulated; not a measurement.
{"formula": "ZnCr2(SeO3)4", "space_group": "Pc", "property": "magnetic ground state among collinear orders", "method": {"name": "r²SCAN+U (U = 1 eV on Cr)", "program": "dft", "known_error": "On oxides and halides with a U in our tests, it told rightly whether a magnet has a net moment or is an antiferromagnet in 158 of 184, missed measured ordered moments by 0.3 μB on average, and gave an order to 10 of 11 that really have none. Its competing phases and elements may have used any of our builds. Put on one zero, their energies agreed within 0.13 meV per atom in nine of ten, but about one magnetic run in fifty ended in another state."}, "notes": ["The moments are spins alone, and a site's is that within a sphere whose radius is about 0.4 of its atom's shortest bond.", "A label such as Cr1 counts that element's sites, in the structure's order.", "In our tests on oxides, the gap in r²SCAN with a U missed measured ones by 0.5 eV on average, and was about as often too wide as too narrow."], "caution": "Some of these results are doubtful; see the notes after them.", "values": {"magnetic_order": "ferromagnetic", "kind_of_order_is_decided_in_this_method": false, "net_moment_μB_per_formula_unit": 6.0, "magnetisation_T": 0.27, "site_moments_μB": {"Cr1": 2.41, "Cr2": 2.41}, "list_of_orders": [{"order": "spins opposed in all of the Cr2–Cr2 pairs at 5.54 Å, none of the Cr1–Cr2 pairs at 5.55 Å and none of the Cr1–Cr1 pairs at 5.60 Å", "energy_meV_per_magnetic_atom": -0.6}, {"order": "spins opposed in all of the Cr2–Cr2 pairs at 5.54 Å, none of the Cr1–Cr2 pairs at 5.55 Å and all of the Cr1–Cr1 pairs at 5.60 Å", "energy_meV_per_magnetic_atom": -0.5}, {"order": "parallel spins", "energy_meV_per_magnetic_atom": 0}]}, "structure": {"cell": {"a": 8.104, "b": 7.965, "c": 7.993, "beta": 91.87}, "sites": [["Zn", "2a", -0.005, 0.1027, 0.007], ["Cr", "2a", 0.1569, 0.2539, 0.4155], ["Cr", "2a", 0.6534, 0.2411, 0.9106], ["Se", "2a", 0.3415, 0.0744, 0.1124], ["Se", "2a", 0.4764, 0.4391, 0.5823], ["Se", "2a", 0.7396, 0.1814, 0.3337], ["Se", "2a", 0.9771, 0.4097, 0.7187], ["O", "2a", 0.0604, 0.4772, 0.3791], ["O", "2a", 0.1436, 0.2996, 0.6562], ["O", "2a", 0.171, 0.1926, 0.1733], ["O", "2a", 0.2208, 0.0157, 0.4549], ["O", "2a", 0.3855, 0.3295, 0.4176], ["O", "2a", 0.4339, 0.2252, 0.0039], ["O", "2a", 0.5787, 0.2761, 0.6779], ["O", "2a", 0.6355, 0.0051, 0.3633], ["O", "2a", 0.6408, 0.4763, 0.9781], ["O", "2a", 0.788, 0.1701, 0.1234], ["O", "2a", 0.8887, 0.251, 0.8357], ["O", "2a", 0.9326, 0.1315, 0.4202]], "relaxed_in": "r²SCAN+U (U = 1 eV on Cr)", "starting_structure": "a guess, made by putting other elements into another crystal's structure, and relaxing or resizing it with learned potentials"}, "ground_state": {"method": "r²SCAN+U", "program": "dft", "energy_above_hull_meV_per_atom": 0}, "notes_on_the_results": {"notes": ["By their coarse meshes of k-points, the list's energies can be several meV off.", "The lowest orders that were compared lie within 1 meV per magnetic atom of each other, so in this method the crystal would order only below about 10 K, if at all, unless other pairs of spins couple more strongly.", "The magnetic order is undecided, since the lowest states are too close to rank with confidence. One of them has opposed spins and no net moment, and the values are for another.", "No state is clearly lower than this one, of those found from 19 collinear starts. The list's distances and energies, per Cr, are from rougher runs with fewer k-points, on the structure relaxed from parallel spins. With the full k-points, and relaxed only where that promised a gain, the best other state lies 0.6 meV per Cr lower. That is so slight that parallel spins are shown by convention. The best other state turns over less often than the simplest orders do, as with two layers up and two down, or unevenly, as with one spin in four. Against parallel spins, the lowest of the simplest lies at +0.1 meV per Cr with the full k-points. The gap depends on the order: in r²SCAN+U and on the same k-points, another state, with opposed spins and no net moment, has a gap that is 0.23 eV wider. In the rougher runs, an opposed order at −0.5 meV per Cr has a gap in r²SCAN+U that is 0.45 eV wider than parallel spins'. The list leaves out further states, from +0.1 up."]}}